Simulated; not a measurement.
{"formula": "Ag5Cl2F3", "space_group": "C2/m", "property": "spin–orbit splittings at the band edges", "method": {"name": "r²SCAN with spin–orbit coupling", "program": "dft", "known_error": "In our tests on 11 semiconductors with no atom heavier than tellurium, r²SCAN's split-off energies were typically 5% under the measured ones (in Carrier and Wei, arXiv:cond-mat/0403409), while its gaps are usually too narrow, and its spin splittings have had only one test against measurement (Sakano et al., arXiv:1205.3005)."}, "notes": ["The bands, and so the gap, were made self-consistent with spin–orbit coupling, with no atom moved.", "The crystal has an inversion, which with time reversal keeps every level twofold, so no band's spins are split.", "Coordinates of k are in the reciprocal axes of the conventional cell.", "The remaining notes are on the crystal's structure and ground state.", "r²SCAN puts Cu's and Ag's filled d levels too high, so such a compound's gap is typically 1 to 2 eV too narrow, and can close."], "structure": {"cell": {"a": 12.6, "b": 3.88, "c": 8.461, "beta": 123.68}, "sites": [["Ag", "2a", 0, 0, 0], ["Ag", "4i", 0.0952, 0, 0.442], ["Ag", "4i", 0.2923, 0, 0.1931], ["Cl", "4i", 0.338, 0, 0.7378], ["F", "2d", 0, 0.5, 0.5], ["F", "4i", 0.1144, 0, 0.8479]], "relaxed_in": "r²SCAN", "starting_structure": "a calculated one from the Alexandria database"}, "values": {"r²SCAN_gap_without_the_coupling_eV": 0.64, "r²SCAN_gap_with_the_coupling_eV": 0.59, "valence_top_at": "zone-boundary point k = (1, 0, −0.5)", "conduction_bottom_at": "Γ", "valence_spin_splitting_meV": 0, "valence_spin_splitting_coefficient_α_eV_Å": 0, "conduction_spin_splitting_meV": 0, "conduction_spin_splitting_coefficient_α_eV_Å": 0}, "ground_state": {"method": "r²SCAN", "program": "dft", "energy_above_hull_meV_per_atom": 4, "magnetic_order": "none"}, "notes_on_the_results": {"notes": ["Without the coupling, neither edge is a threefold level that lies clear of the other bands, so no split-off energy is given."]}, "run_times": {"this_property": ["r²SCAN+SOC single point with band energies (10 atoms, 108 k-points, with a search for the band edges over many further k-points): 19 s on 16 vCPUs (Intel Xeon)."]}}